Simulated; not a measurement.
{"formula": "Ti2CrAu", "space_group": "P4/mmm", "property": "Mössbauer parameters", "of": {"nucleus": "197Au"}, "method": {"name": "r²SCAN", "program": "dft", "known_error": "Those of linear gold(I) were 11 to 38% too small, and those of square-planar gold(III) up to 1.9 mm/s off, most of all where the measured one is near zero. These runs use the DFT code's usual PAW data, as the ground state did."}, "notes": ["The hyperfine field rests on the calculated magnetic order, leaves out its orbital and dipolar parts, which can be as large, and isn't given as a value. It has hardly been tested at this nucleus, and may be several times off.", "Spin–orbit coupling is left out, which can move the gradients at and beside Au. In our tests it moved some heavy elements' by next to nothing, and Bi's in Bi₂Se₃ by over half.", "The gradients are those of the magnetic state, whose order, uneven filling of the orbitals or slight distortion can give a site a gradient or an asymmetry that the structure's symmetry forbids.", "The line was fitted to shifts from −1.47 to +2.45 mm/s, so one outside that range may be further off.", "The remaining notes are on the crystal's structure and ground state.", "r²SCAN puts the magnetic metals Cr, Fe and Co too low in energy beside many of their compounds, so one that has been made can seem unstable, most of all where that element is among its competing phases.", "r²SCAN can give a metal moments that are too large, or that the real one lacks, and can choose the wrong order."], "structure": {"cell": {"a": 3.128, "c": 6.293}, "sites": [["Ti", "2g", 0, 0, 0.2238], ["Cr", "1c", 0.5, 0.5, 0], ["Au", "1d", 0.5, 0.5, 0.5]], "relaxed_in": "r²SCAN", "starting_structure": "a calculated one from the Alexandria database"}, "values": {"sites": {"Au": {"isomer_shift_mm_per_s": null, "quadrupole_splitting_mm_per_s": -2.46, "Vzz_1e21_V_per_m2": -23.2, "asymmetry": 0, "Vzz_axis": "along c (towards a neighbouring Cr)", "contact_hyperfine_field_T": null}}}, "ground_state": {"method": "r²SCAN", "program": "dft", "energy_above_hull_meV_per_atom": 91, "magnetic_order": "ferrimagnetic"}, "notes_on_the_results": {"notes": ["The parameters are for atoms at rest. Velocities are for the γ ray of 77.3 keV. The splitting has the sign of eQVzz, for the ground level's tabulated quadrupole moment Q of +547 mb (Stone, IAEA, INDC(NDS)-0833, 2021).", "At Au the isomer shift comes out as +5.40 mm/s.", "At Au the calculation gives a contact hyperfine field of +15.2 T, counted as positive along the crystal's net spin moment.", "By Löwdin's projections in the DFT code, Au's d orbitals hold 9.56 electrons, and dxy + dx²−y² − (dxz + dyz)/2 − dz² is +0.04, with z along the axis of Vzz. These counts move charge from anions to cations, so they compare only between sites with like neighbours, and to about 0.03 electron. A positive imbalance makes Vzz more positive, but uneven p orbitals, which aren't counted, often outweigh it.", "The isomer shift is against a source in Pt, from the density at the nucleus by a straight line that is fitted to the measured shifts of 12 sites. It misses those by nearly a fifth of their range, so the shift isn't given as a value."]}, "run_times": {"this_property": ["r²SCAN single point with electric field gradients (4 atoms, 16,250 k-points, spin-polarised): 2.1 min on 16 vCPUs (Intel Xeon).", "r²SCAN single point with electric field gradients on a coarser k-mesh as a check (4 atoms, 6,084 k-points, spin-polarised): 96 s on 4 vCPUs (Intel Xeon).", "r²SCAN single point (4 atoms, 3,388 k-points, spin-polarised): 1.7 min on 4 vCPUs (AMD EPYC).", "Together these used 47 vCPU-minutes."]}}